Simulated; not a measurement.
{"formula": "NaLaRu2O8", "space_group": "P1", "property": "refractive index and optical absorption", "method": {"name": "r²SCAN by independent particles, moved to HSE06's gap, without excitons, local fields, phonons or spin–orbit coupling", "program": "dft", "known_error": "We have no test on magnets, and in our tests on 54 other crystals with direct gaps over 1.2 eV, it missed the refractive index measured below the gap by 3% on average."}, "notes": ["The onsets share the error of HSE06's gap. In our one test on a magnet of a 4d or 5d metal HSE06's gap was about 2 eV wider than the measured one, and in 44 magnetic insulators of 3d metals it missed by 0.7 eV on average.", "The remaining notes are on the crystal's structure and ground state.", "r²SCAN can choose the wrong magnetic order, or give one to a crystal that really has none."], "caution": "Some of these results are doubtful; see the notes after them.", "structure": {"cell": {"a": 5.103, "b": 5.423, "c": 6.794, "alpha": 111.37, "beta": 110.34, "gamma": 94}, "sites": [["Na", "1a", 0, 0, 0], ["La", "1a", 0.2381, 0.7355, 0.4747], ["Ru", "1a", 0.4701, 0.483, 0.9494], ["Ru", "1a", 0.7572, 0.2695, 0.5321], ["O", "1a", 0.1699, 0.5852, 0.7816], ["O", "1a", 0.3115, 0.4495, 0.1408], ["O", "1a", 0.4026, 0.0518, 0.3477], ["O", "1a", 0.5244, 0.1514, 0.8354], ["O", "1a", 0.6243, 0.5465, 0.6893], ["O", "1a", 0.7875, 0.7268, 0.1459], ["O", "1a", 0.8645, 0.3185, 0.3286], ["O", "1a", 0.9181, 0.0335, 0.6304]], "relaxed_in": "r²SCAN", "starting_structure": "a calculated one from the Alexandria database"}, "values": {"refractive_index_at_long_wavelengths": 2.34, "electronic_permittivity": 5.5, "refractive_index_at_589_nm": 2.58, "refractive_index_at_589_nm_by_polarisation": {"at 20° from b": 2.5, "at 39° from c": 2.56, "at 18° from a": 2.68}, "birefringence_at_long_wavelengths": 0.111, "birefringence_at_589_nm": 0.182, "abbe_number": null, "onset_of_direct_absorption_at_1_per_μm_eV": 2.46, "onset_above_band_gap_eV": 0.0, "onset_of_direct_absorption_at_10_per_μm_eV": 2.61, "direct_absorption_at_589_nm_per_μm": 0, "efficiency_of_an_ideal_solar_cell_0.5_μm_thick_by_direct_absorption_percent": 13.2}, "ground_state": {"method": "r²SCAN", "program": "dft", "energy_above_hull_meV_per_atom": 42, "magnetic_order": "antiferromagnetic"}, "notes_on_the_results": {"notes": ["Every transition is moved up by 1.30 eV, which makes the least direct gap 2.46 eV, as in HSE06. That is also its band gap.", "The transition across r²SCAN's least direct gap is weak: its Kane energy 2|p|²/m is 0.01 eV, as a mean over polarisations. No transition at that point up to 3.0 eV higher has a mean Kane energy of 1 eV.", "The polarisations' onsets lie close together: their spread, from where one reaches 1 per μm to where all do, is 0.02 eV.", "Up to 9 eV, the mean ε₂, smoothed by 0.1 eV, has peaks of 4.3 at 2.8 eV, 5.1 at 4.3 eV, 5.9 at 6.5 eV and 5.9 at 7.6 eV.", "The mean index rises by 0.4807 from 656 to 486 nm, for an Abbe number of 3.3, which doesn't count, since the crystal absorbs at or near those wavelengths.", "Sunlight (AM1.5G) offers 6.7 mA/cm² above the band gap of 2.46 eV, of which a film 500 nm thick on a mirror, with no reflection at its front, absorbs 6.6. With only the radiative loss of a perfect absorber with that gap, a film's efficiency would be 13.2%. That is as uncertain as the absorption near the edge.", "The shift exceeds the gap that it corrects, so the strength of the absorption near the edge is uncertain. Where that absorption is strong, the index is uncertain too, even at long wavelengths. In a magnet one shift for all transitions is crude, and those within an ion's own shell, which colour many such crystals, are missing. r²SCAN misplaces the f levels of La, so the transitions from or to them are unreliable.", "The remaining notes are on the crystal's structure and ground state.", "The crystal's relaxation began in space group I-4 with 12 atoms in the primitive cell, and didn't keep that symmetry.", "Without a U, the gap in r²SCAN of a compound with moments on an open d shell can be several times too narrow.", "The ground state leaves out spin–orbit coupling, which is strong on Ru, and can change or remove the moments, and with them the order and any gap."]}, "run_times": {"this_property": ["HSE06 single point with band energies (24 atoms, 24 k-points, bands at 8 k-points, spin-polarised): 1.7 min on 16 vCPUs (Intel Xeon).", "r²SCAN single point with independent-particle optics (24 atoms, 128 k-points, 64-point k-mesh for the optics, 214 bands, k·p interpolation between the k-points, spin-polarised): 78 s on 16 vCPUs (AMD EPYC).", "r²SCAN single point with independent-particle optics (24 atoms, 128 k-points, 1 k-point for the optics, 75 empty bands, spin-polarised): 46 s on 16 vCPUs (AMD EPYC).", "Together these used 61 vCPU-minutes."]}}